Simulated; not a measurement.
{"formula": "Ag5In4", "space_group": "P-1", "property": "optical response and colour of a metal", "method": {"name": "r²SCAN", "program": "dft", "known_error": "In our tests on 21 metals, its reflectance near 633 nm missed the measured one by 4 percentage points in the median, but by 19 to 28 in copper, TiN and AuAl₂, and in an earlier test by 38 in VN."}, "notes": ["The spectrum is that of independent particles, without local fields or spin–orbit coupling. The free electrons' damping isn't calculated, but taken as 0.1 eV. The transitions between bands are smeared by 0.1 eV, and their lifetimes, which would smooth peaks and dips, are left out.", "A reflectance is a flat surface's at normal incidence, and the colour is that of its mirror reflection in daylight. They and ε are means over polarisations. The film is free-standing and has that mean ε, and the sunlight is AM1.5G. The sphere is far smaller than the wavelength, and a value for a range is a mean over photon energy.", "r²SCAN puts the filled d bands of Ag too high, so any transitions from them begin too low, in a true metal by some tenths of an eV.", "The lowest plasmon is taken as the first energy at which ε₁ rises through zero with an ε₂ under 2, or under 5 if that zero is sharp. The strongest peak of energy loss can lie far higher. Over 8 eV ε₁ often grazes zero, so the plasmon can be many eV wide, and another zero could have counted. Its energy hasn't been tested against measurement."], "values": {"unscreened_plasma_energy_of_free_electrons_eV": 7.52, "least_unscreened_plasma_energy_over_polarisations_eV": 6.65, "polarisation_of_plasmon_and_onset": "in the direction in which the crystal conducts best", "lowest_plasmon_eV": 9.55, "interband_onset_eV": null, "reflectance_percent": {"450 nm": 77, "550 nm": 79, "633 nm": 80, "650 nm": 81}, "permittivity_at_633_nm": {"ε1": -22, "ε2": 14}, "interband_ε2": {"0.5 eV": 108, "0.75 eV": 53, "1 eV": 35, "1.25 eV": 27, "1.5 eV": 20, "2 eV": 13, "3 eV": 6.7, "5 eV": 2.8}, "plasmonic_quality_−ε1/ε2_at_633_nm": 1.5, "colour_CIELAB": {"L*": 91, "a*": 0, "b*": 2, "C*": 2}, "sunlight_absorbed_by_an_opaque_piece_percent": 17, "daylight_through_a_10_nm_film_percent": 24, "width_of_hyperbolic_range_eV": 0.0, "absorption_of_a_small_sphere_in_water_um2_per_um3": {"400 to 700 nm": 11, "700 to 1350 nm": 1.9}, "mean_interband_ε2_from_800_to_2500_nm": 42}, "structure": {"cell": {"a": 4.267, "b": 5.142, "c": 9.635, "alpha": 72.06, "beta": 88.01, "gamma": 64.61}, "sites": [["Ag", "1a", 0, 0, 0], ["Ag", "2i", 0.3253, 0.3372, 0.7682], ["Ag", "2i", 0.337, 0.3344, 0.4473], ["In", "2i", 0.0044, 0.9883, 0.3389], ["In", "2i", 0.3331, 0.3328, 0.1124]], "relaxed_in": "r²SCAN", "starting_structure": "a calculated one from the Alexandria database"}, "ground_state": {"method": "r²SCAN", "program": "dft", "energy_above_hull_meV_per_atom": 57, "magnetic_order": "none"}, "notes_on_the_results": {"notes": ["The free electrons' plasma energy is 7.52 eV (8.1 at 46° from a, 7.7 at 44° from c and 6.7 nearly perpendicular to the ac plane). The plasmon is given for light polarised in the direction in which the crystal conducts best. With the transitions between bands, the lowest plasmon lies at 9.55 eV, where that polarisation's ε₁ rises through zero and ε₂, with the free electrons' part, is 1.3.", "For light polarised in the direction in which the crystal conducts best, the ε₂ of the transitions between bands is already over 1 at 0.3 eV, the lowest energy that is looked at, so no onset is given. A clear window, in which it stays under 1 just above the plasmon, is looked for only where the plasmon lies under 5 eV.", "At 633 nm, by axis, ε is −26 + 11i at 19° from c, −24 + 12i at 19° from a and −15 + 19i nearly perpendicular to the ac plane. Depending on the polarisation, the reflectance runs from 71 to 86%, a contrast of 16 points by the unrounded values.", "The absorption of a small sphere of it in water has no strong, clear peak between 0.5 and 5 eV, but rises to 175 μm² per μm³ by 5 eV. The sphere's plasmon needs ε₁ near −3.5 and a small ε₂."]}, "run_times": {"this_property": ["r²SCAN single point with independent-particle optics (9 atoms, 360 k-points, 180-point k-mesh for the optics, 128 bands, k·p interpolation between the k-points): 2.2 min on 16 vCPUs (AMD EPYC)."]}}